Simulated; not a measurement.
{"formula": "CuAu3", "space_group": "I4/mmm", "property": "electric field gradients and quadrupole couplings", "method": {"name": "r²SCAN", "program": "dft", "known_error": "These runs use's own PAW data, which differ from the ground state's."}, "notes": ["The gradients are for atoms at rest. Vzz is the tensor's principal value of largest size. A coupling is the size of eQVzz/h, for the isotope's tabulated quadrupole moment Q (Stone, IAEA, INDC(NDS)-0833, 2021). A site's number counts its element's sites in the structure's order.", "Spin–orbit coupling is left out, which can move the gradients at and beside Au. In our tests it moved some heavy elements' by next to nothing, and Bi's in Bi₂Se₃ by over half."], "caution": "Some of these results are doubtful; see the notes after them.", "structure": {"cell": {"a": 3.987, "c": 16.252}, "sites": [["Cu", "4e", 0, 0, 0.1265], ["Au", "4c", 0, 0.5, 0], ["Au", "4d", 0, 0.5, 0.25], ["Au", "4e", 0, 0, 0.3755]], "relaxed_in": "r²SCAN", "starting_structure": "a calculated one from the Alexandria database"}, "values": {"sites": {"Cu": {"Vzz_1e21_V_per_m2": -0.09, "asymmetry": 0.0, "isotope": "63Cu", "quadrupole_coupling_size_MHz": 0.473, "highest_NQR_line_MHz": 0.236}, "Au1": {"Vzz_1e21_V_per_m2": -6.27, "asymmetry": 0.16, "Vzz_axis": "at right angles to c", "isotope": "197Au", "quadrupole_coupling_size_MHz": 83.0, "highest_NQR_line_MHz": 41.7}, "Au2": {"Vzz_1e21_V_per_m2": 3.49, "asymmetry": 0.0, "Vzz_axis": "along c", "isotope": "197Au", "quadrupole_coupling_size_MHz": 46.2, "highest_NQR_line_MHz": 23.1}, "Au3": {"Vzz_1e21_V_per_m2": -6.89, "asymmetry": 0.0, "Vzz_axis": "along c", "isotope": "197Au", "quadrupole_coupling_size_MHz": 91.1, "highest_NQR_line_MHz": 45.5}}}, "ground_state": {"method": "r²SCAN", "program": "dft", "energy_above_hull_meV_per_atom": 17, "magnetic_order": "none"}, "notes_on_the_results": {"notes": ["At Au2, a coarser mesh of k-points changes the gradient by 5%.", "By Löwdin's projections in the DFT code, Au1's d orbitals hold 9.76 electrons, and dxy + dx²−y² − (dxz + dyz)/2 − dz² is +0.01, with z along the axis of Vzz; Au2's d orbitals hold 9.76 electrons, and dxy + dx²−y² − (dxz + dyz)/2 − dz² is −0.01, with z along the axis of Vzz; Au3's d orbitals hold 9.77 electrons, and dxy + dx²−y² − (dxz + dyz)/2 − dz² is +0.01, with z along the axis of Vzz. These counts move charge from anions to cations, so they compare only between sites with like neighbours, and to about 0.03 electron. A positive imbalance makes Vzz more positive, but uneven p orbitals, which aren't counted, often outweigh it.", "The gradient at Au1, Au2 and Au3 is less sure than the known error says. Those of linear gold(I) were 11 to 38% too small, and those of square-planar gold(III) up to 1.9 mm/s off, most of all where the measured one is near zero.", "At Cu, a coarser mesh of k-points may change the gradient by up to a quarter, or by 0.04 × 10²¹ V/m² where it is small.", "The remaining notes are on the crystal's structure and ground state.", "Another structure of this formula, one from Alexandria in space group P4/mmm, lies 14 meV per atom below the crystal."]}, "run_times": {"this_property": ["r²SCAN single point with electric field gradients (8 atoms, 3,087 k-points): 1.7 min on 4 vCPUs (Intel Xeon).", "r²SCAN single point with electric field gradients on a coarser k-mesh as a check (8 atoms, 1,600 k-points): 66 s on 4 vCPUs (Intel Xeon).", "r²SCAN single point (8 atoms, 675 k-points): 86 s on 4 vCPUs (Intel Xeon).", "Together these used 17 vCPU-minutes."]}}